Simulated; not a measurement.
{"formula": "Er2SiO4S", "space_group": "Cmce", "property": "phonon spectrum", "method": {"name": "harmonic phonons by finite displacements in r²SCAN", "program": "Our DFT code for the forces and phonopy 4.13 for the interpolation, with our own scripts for the force constants and sums", "known_error": "In our tests of r²SCAN on insulators without moments, the highest optical frequency at Γ, without any longitudinal shift, was typically 1.3% from the measured one (91 crystals) and the entropy at 298 K 1.2% (62), with nine in ten within about 6 and 4%, but one soft polar mode was 30% too low."}, "notes": ["The force constants are from frozen waves at 6 distinct wavevectors, on a superlattice that is at least 13 Å across.", "The LO–TO splitting is from Born charges and ε∞ found by perturbation theory in our DFT code with r²SCAN.", "The optical frequencies at Γ are without the shift of the longitudinal modes.", "The sums over the modes are given whether or not the crystal survives to each temperature, and leave out anharmonicity and thermal expansion.", "The sums also lack the part of the 4f electrons that are held in the core.", "An instability between the calculated wavevectors could be missed, as could a weak one to a uniform strain.", "The Debye temperature is that of a Debye spectrum with the same mean frequency, and can lie far from the usual one, which rests on the sound waves.", "The dispersion's lines are in the reciprocal axes of the conventional cell, and run from Γ up to the wave that doubles the primitive cell. A point with * is interpolated, which is least sure for the lowest branches, and can make a real mode imaginary. At ζ = 0 the longitudinal modes have their shift for that direction. Only the lowest and the highest modes are listed, and … stands for the rest.", "Wavevectors q are in the reciprocal axes of the conventional cell.", "Our tests of these vibrations against measurement had no crystal with a partly filled 4f shell in the core.", "The remaining notes are on the crystal's structure and ground state.", "Er is calculated as trivalent, with its 4f electrons held in the core, so their moment and levels are left out. Its PAW file is pslibrary's, regenerated with an added f projector that was set by agreement with VASP.", "The gap in r²SCAN is usually too narrow, but the 4f levels that are left out, above all Pr's and Tb's, can really lie inside a wide gap, and make the real one narrower still."], "structure": {"cell": {"a": 10.639, "b": 12.254, "c": 6.8}, "sites": [["Er", "8e", 0.25, 0.0604, 0.25], ["Er", "8f", 0, 0.1727, 0.5222], ["Si", "8e", 0.25, 0.3138, 0.25], ["O", "16g", 0.1268, 0.2359, 0.2632], ["O", "16g", 0.225, 0.1063, 0.5638], ["S", "8f", 0, 0.0083, 0.2462]], "relaxed_in": "r²SCAN", "starting_structure": "a calculated one from the Materials Project"}, "values": {"has_imaginary_modes": false, "highest_frequency_cm-1": 1044, "optical_frequencies_at_gamma_cm-1": [61, 83, 83, 85, 89, 90, 97, 105, 108, 113, 117, 119, 120, 125, 131, 133, 137, 137, 137, 161, 165, 175, 181, 189, 190, 191, 196, 198, 206, 206, 207, 212, 217, 223, 224, 225, 247, 248, 250, 258, 261, 270, 279, 279, 291, 292, 296, 297, 299, 305, 308, 313, 327, 333, 334, 346, 352, 354, 358, 382, 384, 412, 421, 443, 443, 455, 468, 491, 498, 526, 531, 534, 537, 561, 561, 580, 594, 880, 885, 893, 896, 900, 902, 903, 932, 946, 946, 962, 969, 974, 983, 986, 992], "highest_longitudinal_frequency_at_gamma_cm-1": 1034, "frequencies_at_zone_boundary_cm-1": {"q = (1, 0, 0)": [55, 61, 66, 70, 78, 80, 84, 85, 94, 100, 101, 106, 106, 109, 116, 117, 117, 122, 136, 142, 149, 150, 153, 160, 181, 185, 187, 187, 194, 199, 207, 219, 223, 230, 230, 230, 231, 244, 245, 247, 250, 251, 259, 267, 270, 271, 279, 282, 283, 286, 289, 290, 298, 307, 313, 316, 328, 337, 337, 355, 361, 366, 392, 400, 412, 414, 436, 455, 468, 471, 478, 488, 526, 527, 548, 555, 556, 569, 583, 593, 880, 887, 890, 898, 898, 910, 916, 924, 951, 961, 962, 963, 964, 969, 1017, 1044], "q = (1/2, 1/2, 0)": [58, 58, 64, 64, 82, 82, 96, 96, 100, 100, 103, 103, 108, 108, 112, 112, 126, 126, 130, 130, 142, 142, 155, 155, 184, 184, 191, 191, 206, 206, 209, 209, 222, 222, 229, 229, 230, 230, 240, 240, 254, 254, 264, 264, 267, 267, 277, 277, 286, 286, 296, 296, 306, 306, 325, 325, 341, 341, 346, 346, 360, 360, 398, 398, 407, 407, 445, 445, 473, 473, 482, 482, 531, 531, 541, 541, 575, 575, 580, 580, 886, 886, 890, 890, 905, 905, 920, 920, 950, 950, 962, 962, 988, 988, 1006, 1006], "q = (0, 0, 1/2)": [61, 61, 68, 68, 95, 95, 96, 96, 96, 96, 102, 102, 114, 114, 121, 121, 125, 125, 135, 135, 160, 160, 163, 163, 191, 191, 194, 194, 195, 195, 208, 208, 210, 210, 221, 221, 229, 229, 234, 234, 242, 242, 262, 262, 274, 274, 278, 278, 283, 283, 296, 296, 308, 308, 311, 311, 330, 330, 342, 342, 372, 372, 387, 387, 433, 433, 459, 459, 470, 470, 479, 479, 532, 532, 545, 545, 566, 566, 578, 578, 881, 881, 892, 892, 907, 907, 942, 942, 949, 949, 967, 967, 984, 984, 996, 996], "q = (1/2, 1/2, 1/2)": [72, 72, 77, 77, 82, 82, 93, 93, 107, 107, 109, 109, 112, 112, 116, 116, 131, 131, 135, 135, 161, 161, 163, 163, 196, 196, 200, 200, 207, 207, 215, 215, 224, 224, 227, 227, 233, 233, 237, 237, 241, 241, 254, 254, 266, 266, 267, 267, 282, 282, 286, 286, 295, 295, 314, 314, 330, 330, 336, 336, 379, 379, 383, 383, 449, 449, 454, 454, 467, 467, 468, 468, 541, 541, 541, 541, 571, 571, 574, 574, 886, 886, 887, 887, 919, 919, 928, 928, 948, 948, 961, 961, 992, 992, 1000, 1000], "q = (1, 0, 1/2)": [77, 77, 78, 78, 84, 84, 93, 93, 102, 102, 103, 103, 107, 107, 112, 112, 126, 126, 146, 146, 164, 164, 172, 172, 183, 183, 205, 205, 214, 214, 221, 221, 225, 225, 233, 233, 235, 235, 239, 239, 248, 248, 250, 250, 263, 263, 264, 264, 279, 279, 281, 281, 298, 298, 303, 303, 320, 320, 342, 342, 378, 378, 383, 383, 448, 448, 453, 453, 462, 462, 481, 481, 520, 520, 557, 557, 563, 563, 583, 583, 882, 882, 894, 894, 911, 911, 931, 931, 951, 951, 966, 966, 975, 975, 1016, 1016]}, "dispersion_cm-1": {"(ζ, 0, 0)": {"ζ = 0": [0, 0, 0, 61, 83, 83, 85, 89, 90, 97, 105, 108, 113, 117, 119, 120, 125, 131, "…", 974, 983, 986, 992, 1000], "ζ = 1/2*": [43, 46, 76, 78, 81, 81, 86, 93, 94, 101, 101, 107, 108, 112, 113, "…", 970, 974, 976, 1008, 1015], "ζ = 1": [55, 61, 66, 70, 78, 80, 84, 85, 94, 100, 101, 106, 106, 109, 116, "…", 963, 964, 969, 1017, 1044]}, "(0, ζ, 0)": {"ζ = 0": [0, 0, 0, 61, 83, 83, 85, 89, 90, 97, 105, 108, 113, 117, 119, 120, 125, 131, "…", 969, 983, 986, 992, 1034], "ζ = 1/2*": [33, 41, 59, 70, 78, 79, 87, 93, 96, 98, 100, 102, 109, 110, 113, "…", 966, 974, 982, 1002, 1039], "ζ = 1": [55, 61, 66, 70, 78, 80, 84, 85, 94, 100, 101, 106, 106, 109, 116, "…", 963, 964, 969, 1017, 1044]}, "(0, 0, ζ)": {"ζ = 0": [0, 0, 0, 61, 83, 83, 85, 89, 90, 100, 105, 108, 113, 117, 119, 120, 125, 131, "…", 969, 974, 983, 992, 1000], "ζ = 1/4*": [35, 38, 67, 72, 81, 86, 88, 90, 101, 102, 103, 111, 111, 111, 113, "…", 970, 976, 985, 992, 1000], "ζ = 1/2": [61, 61, 68, 68, 95, 95, 96, 96, 96, 96, 102, 102, 114, 114, 121, 121, 125, 125, 135, 135, 160, 160, 163, 163, 191, 191, 194, 194, 195, 195, "…", 942, 942, 949, 949, 967, 967, 984, 984, 996, 996]}}, "density_of_states": {"bin_width_cm-1": 100, "percent_of_modes": [10, 20, 25, 12, 9, 8, 0, 0, 4, 11, 2]}, "mean_frequency_cm-1": 381, "mean_frequency_by_element_cm-1": {"Er": 127, "Si": 607, "O": 483, "S": 255}, "debye_temperature_of_the_mean_frequency_K": 730, "widest_gap_cm-1": 285, "branch_groups": [{"branches": 72, "range_cm-1": [0, 500], "kinetic_energy_percent": {"O": 43, "Er": 33, "S": 17}}, {"branches": 8, "range_cm-1": [520, 594], "kinetic_energy_percent": {"O": 73, "Si": 25}}, {"branches": 16, "range_cm-1": [879, 1044], "kinetic_energy_percent": {"O": 69, "Si": 30}}], "zero_point_energy_meV_per_atom": 70.8, "vibrational_free_energy_meV_per_atom": {"50 K": 71, "100 K": 69, "200 K": 58, "298 K": 41, "600 K": -49, "1000 K": -223}, "vibrational_entropy_J_per_K_mol_atoms": {"50 K": 1.5, "100 K": 5.6, "200 K": 14.0, "298 K": 20.8, "600 K": 35.4, "1000 K": 47.4}, "isochoric_heat_capacity_J_per_K_mol_atoms": {"50 K": 3.4, "100 K": 8.8, "200 K": 15.3, "298 K": 18.6, "600 K": 22.7, "1000 K": 24.0}, "isochoric_specific_heat_at_298_K_J_per_g_K": 0.325, "mean_on_site_force_constant_N_per_m": {"Er": 198, "Si": 768, "O": 290, "S": 132}, "rms_displacement_along_one_axis_at_298_K_Å": {"Er": 0.067, "Si": 0.059, "O": 0.08, "S": 0.077}, "rms_displacement_along_one_axis_at_0_K_Å": {"Er": 0.031, "Si": 0.039, "O": 0.055, "S": 0.048}, "rms_displacement_by_axis_at_298_K_Å": {"Er": {"a": 0.07, "b": 0.069, "c": 0.062}, "Si": {"a": 0.061, "b": 0.058, "c": 0.06}, "O": {"a": 0.083, "b": 0.079, "c": 0.078}, "S": {"a": 0.072, "b": 0.078, "c": 0.081}}}, "ground_state": {"method": "r²SCAN", "program": "our DFT code", "energy_above_hull_meV_per_atom": 3, "magnetic_order_without_4f_moments": "none"}, "notes_on_the_results": {"notes": ["The zone's boundary is listed only where a wave doubles the cell. The softest mode there has 85% of its kinetic energy on Er. Er moves furthest."]}, "run_times": {"this_property": ["Our DFT code, r²SCAN single point, 118 runs: from 17 s (32 atoms, 4×4×4 k-mesh) to 91 s (64 atoms, 32 k-points) on 16 vCPUs (AMD EPYC), summing to 1.9 h.", "Our DFT code, r²SCAN DFPT permittivity and Born charges with their ground state (32 atoms, 24 k-points, 192-point k-mesh for the field's response in a reduced basis): 3.5 min on 16 vCPUs (AMD EPYC).", "phonopy, phonon spectrum and thermal properties from given force constants (32 atoms): 5 s on 4 vCPUs (AMD EPYC).", "phonopy, phonon density of states from given force constants (32 atoms): 2 s on 4 vCPUs (AMD EPYC).", "phonopy, phonon dispersion from given force constants (32 atoms): 2 s on 4 vCPUs (AMD EPYC).", "Together these used 32 vCPU-hours."]}}